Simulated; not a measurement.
{"material": "amorphous Al₅₃Y₄₇ oxide", "nominal_atomic_percent": {"Al": 21.2, "O": 60.0, "Y": 18.8}, "how_its_cells_were_made": "The learned potential PET-MAD-S 1.6 cooled 6 melts of about 100 atoms (starting temperature 3400 to 4000 K) at 75 to 87 K/ps, with its pressure corrected to DFT's, to 45% of their starting temperature, and then to 300 K in a few ps. VASP, in r²SCAN+rVV10 without spin, then relaxed each glass's atoms and volume at 0 K. Springs kept the hot anions from pairing. So fast a quench leaves more disorder than a real glass has, and the composition may really crystallise or unmix.", "cell": "Number 2 of 6. One cell's values scatter about the glass's.", "atoms_in_the_cell": {"Al": 21, "O": 60, "Y": 19}, "structure": {"method": "A learned potential's quench, last relaxed in r²SCAN+rVV10 by our DFT code.", "cubic_cell_side_angstrom": 10.734, "positions_angstrom": {"Al": [[9.9, 0.07, 10.58], [1.55, 0.17, 2.09], [8.48, 8.78, 9.18], [7.14, 6.83, 0.77], [6.44, 0.23, 4.66], [9.74, 2.01, 2.28], [2.08, 3.77, 8.45], [9.7, 3.53, 8.21], [1.54, 4.63, 1.81], [5.96, 5.92, 5.42], [6.08, 4.75, 3.11], [7.18, 8.24, 3.42], [3.05, 5.64, 6.56], [1.49, 2.08, 0.08], [8.84, 6.47, 7.07], [6.47, 8.36, 6.64], [2.58, 6.65, 9.19], [5.25, 8.26, 9.43], [1.66, 10.4, 4.81], [3.22, 4.99, 3.76], [9.0, 5.06, 2.28]], "O": [[4.86, 5.85, 3.85], [0.65, 1.83, 1.72], [8.95, 8.25, 3.57], [7.76, 9.18, 7.57], [5.64, 1.17, 1.14], [7.28, 5.68, 2.32], [2.32, 0.94, 3.57], [8.94, 6.69, 0.94], [0.45, 10.07, 3.37], [9.26, 7.19, 8.67], [0.6, 10.04, 0.71], [0.29, 10.02, 6.07], [8.54, 3.86, 9.54], [6.83, 2.9, 7.05], [3.59, 3.36, 4.26], [6.4, 7.63, 4.9], [2.34, 3.57, 0.67], [4.78, 5.22, 6.6], [7.87, 0.92, 5.45], [2.76, 0.88, 0.64], [8.97, 4.73, 7.09], [2.34, 2.17, 9.07], [1.41, 4.38, 3.55], [5.04, 8.23, 7.7], [8.59, 3.34, 2.01], [6.91, 8.16, 10.0], [5.45, 3.28, 9.77], [3.03, 5.65, 2.06], [5.35, 3.7, 1.94], [7.07, 6.52, 6.92], [5.88, 9.96, 5.97], [2.84, 9.46, 2.04], [10.07, 2.32, 6.99], [10.73, 1.54, 9.9], [10.1, 7.23, 6.18], [7.18, 0.79, 9.71], [2.86, 9.15, 5.04], [2.15, 9.78, 8.43], [1.05, 7.32, 2.85], [4.82, 1.1, 7.62], [9.99, 1.87, 4.05], [6.31, 5.7, 10.43], [0.45, 4.28, 8.81], [8.87, 9.32, 0.16], [9.98, 9.96, 8.82], [3.12, 5.0, 9.13], [6.4, 8.06, 1.85], [2.23, 0.95, 6.11], [7.1, 10.04, 3.36], [9.39, 4.96, 4.03], [3.88, 7.35, 10.14], [2.26, 6.91, 7.5], [10.64, 4.94, 1.38], [5.3, 1.46, 4.41], [1.13, 7.29, 9.96], [2.38, 3.95, 6.71], [2.57, 6.16, 4.96], [6.64, 4.35, 4.75], [8.84, 0.87, 1.22], [4.76, 9.84, 10.07]], "Y": [[8.51, 3.19, 5.35], [1.42, 2.6, 4.81], [2.61, 9.3, 10.63], [0.47, 8.37, 7.71], [9.41, 10.27, 4.61], [10.26, 8.41, 1.81], [0.27, 6.25, 4.48], [0.73, 0.78, 7.89], [7.25, 2.59, 0.38], [4.36, 4.87, 0.29], [6.7, 4.63, 8.45], [10.19, 5.75, 10.14], [7.04, 0.7, 7.58], [3.78, 9.99, 6.87], [3.16, 7.82, 3.3], [4.77, 2.83, 6.08], [4.17, 1.85, 2.6], [6.82, 10.1, 0.83], [4.46, 1.32, 9.82]]}}, "density": {"method": "The volume that VASP's r²SCAN+rVV10 gave after the learned potential's quench.", "known_error": "It was 4% from the measured density (root mean square) in 45 oxide glasses and dense films.", "g_per_cm3": 4.32}, "thermal_conductivity": {"method": "Calculated by the harmonic theory of Allen and Feldman, in r²SCAN+rVV10 without spin, by our plane-wave PAW DFT code. That relaxed the cell's atoms again at its volume, to 0.003 eV/Å, and found its force constants by perturbation theory, at 500 eV and Γ. They were interpolated to 4×4×4 wavevectors, with the long-ranged forces of the Born charges. A mode's diffusivity sums its couplings to the others by the heat flux, and we gave that sum's delta function a Gaussian's standard deviation of 1.3 meV, which is four spacings of the lower half of the modes. The modes have Bose–Einstein statistics, and the structure is frozen at every temperature. Anharmonicity, the long free paths of sound waves, any electrons' heat and a film's interfaces are left out.", "known_error": "It usually reads low, and it failed its check on films. For about 55 bulk oxide glasses at room temperature, it gave a median 0.8 of the measured value, and 0.65 to 1.1 for eight in ten. About a quarter of those were measured as diffusivities, which we multiplied by our own heat capacities. For 19 oxide and nitride films the median was 0.8 too, but that range was 0.5 to 1.6, and it predicted the changes between one laboratory's films no better than assuming none. In–Zn and In–Ga–Zn oxides read 0.45 to 0.75, and no oxide of Hf or Zr could be checked. Other temperatures are nearly unchecked, and the cold values can be much lower still, as Si₃N₄'s was at 100 K.", "at_300_k_w_per_m_k": 0.999, "along_x_y_and_z_at_300_k_w_per_m_k": [0.971, 0.983, 1.04], "by_temperature_w_per_m_k": {"100 K": 0.449, "150 K": 0.655, "200 K": 0.809, "250 K": 0.92, "300 K": 0.999, "400 K": 1.1, "500 K": 1.16, "600 K": 1.19}}, "dielectric_response": {"method": "Perturbation theory in r²SCAN+rVV10 by our DFT code, on a shifted 2×2×2 mesh, with the ions' part from the harmonic modes at Γ. One soft mode can dominate that part in a cell.", "known_error": "These weren't themselves checked against measurements. In 356 oxide cells both constants were a median 2% above those of a method in VASP, whose static constant erred by about 25% against measured oxides. That one was 1.6 to 1.8 times too high for five of nine films with much La or Zr, and only 0.4 to 0.6 of the four highest measured constants, those of Nb₂O₅, SrTa₂O₆, LaLuO₃ and a bismuth borate.", "electronic_dielectric_constant": 3.4, "static_dielectric_constant": 13.3, "mean_born_charges_e": {"Al": 2.73, "O": -2.12, "Y": 3.67}}, "run_times": ["r²SCAN+rVV10 relaxation, perturbation theory with a field and Allen–Feldman sums in our DFT code (100 atoms): 428 s on 16 vCPUs (AMD EPYC)."]}